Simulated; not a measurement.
{"formula": "C30H34O8", "space_group": "C2", "property": "orbital make-up of the electronic states", "method": {"name": "r²SCAN+rVV10, with Löwdin's projections of the states", "program": "our DFT code", "known_error": "In our tests on 61 crystals, our DFT code and VASP agreed within 0.05 eV on a centre and 1 point on a share nine times in ten, but another choice of orbitals often changes a share by 10 to 60% of itself, and typically moves a centre by 0.1 eV, or by 0.3 for an early metal's d and 0.7 for a metal's p."}, "notes": ["Our DFT code projects the states on free atoms' orbitals, made orthogonal by Löwdin's method, and our own script averages over energy, so counts and shares are approximate.", "A shell's centre is the mean energy of the middle 80% of its filled states, over all its element's atoms, and its marks are the means around their 10% and 90% points. Its count includes its share of the bonds, so a formally empty shell has one too.", "What a shell has below the lowest energy that is counted, as in the 2s bands of N, O and F, is left out, so its count can be short.", "Energies are from the valence-band top, and states are counted down to −12 eV. A shell may have gaps between its marks, so its centre is a mean and needn't be a level. Weight in a distant band can pull a mark far out, and the centre too.", "The shares of the highest filled and the lowest empty state are means over any states that are degenerate with them. Those within 0.3 eV can differ, since a flatter band nearby can outweigh that state.", "The rest of the states lies in shells that aren't named, such as most elements' outer s, or in no orbital, as between the atoms.", "The remaining notes are on the crystal's structure and ground state.", "In a crystal of molecules, the gap in r²SCAN+rVV10 was typically 35 to 45% narrower than by G₀W₀ in our tests."], "structure": {"cell": {"a": 15.14, "b": 5.949, "c": 14.558, "beta": 112.75}, "sites": [["C", "4c", 0.0317, 0, 0.0552], ["C", "4c", 0.0336, 0.474, 0.787], ["C", "4c", 0.0442, 0.8776, 0.747], ["C", "4c", 0.0616, 0.6386, 0.7226], ["C", "4c", 0.0689, 0.5207, 0.2238], ["C", "4c", 0.0796, 0.7652, 0.2004], ["C", "4c", 0.1168, 0.2603, 0.4809], ["C", "4c", 0.1315, 0.0829, 0.5475], ["C", "4c", 0.138, 0.0349, 0.079], ["C", "4c", 0.1678, 0.4593, 0.5123], ["C", "4c", 0.1845, 0.8312, 0.217], ["C", "4c", 0.1876, 0.8255, 0.0605], ["C", "4c", 0.1961, 0.1051, 0.6454], ["C", "4c", 0.2325, 0.482, 0.6103], ["C", "4c", 0.2461, 0.3058, 0.6773], ["H", "4c", 0.0084, 0.1401, 0.0898], ["H", "4c", 0.0194, 0.6048, 0.6436], ["H", "4c", 0.0403, 0.301, 0.7661], ["H", "4c", 0.0534, 0.9968, 0.6947], ["H", "4c", 0.0667, 0.2411, 0.4044], ["H", "4c", 0.0822, 0.4934, 0.8651], ["H", "4c", 0.0914, 0.4147, 0.1758], ["H", "4c", 0.0949, 0.9231, 0.8221], ["H", "4c", 0.0929, 0.9262, 0.5229], ["H", "4c", 0.118, 0.488, 0.3004], ["H", "4c", 0.137, 0.6198, 0.7345], ["H", "4c", 0.1404, 0.726, -0.0021], ["H", "4c", 0.1512, 0.1886, 0.0453], ["H", "4c", 0.1584, 0.5977, 0.4609], ["H", "4c", 0.2083, -0.0326, 0.6977], ["H", "4c", 0.2273, 0.1362, 0.3652], ["H", "4c", 0.2532, 0.8706, 0.0501], ["O", "4c", 0.02, 0.7922, 0.0975], ["O", "4c", 0.052, 0.9131, 0.2598], ["O", "4c", 0.1844, 0.0563, 0.1851], ["O", "4c", 0.2129, 0.6997, 0.1512]], "relaxed_in": "r²SCAN+rVV10", "starting_structure": "a measured one from the Crystallography Open Database"}, "values": {"filled_shells": {"C 2p": {"electrons_per_atom": 2.8, "centre_eV": -4.68, "lower_mark_eV": -9.3, "upper_mark_eV": -1.0}, "H 1s": {"electrons_per_atom": 0.7, "centre_eV": -5.04, "lower_mark_eV": -9.8, "upper_mark_eV": -1.9}, "O 2p": {"electrons_per_atom": 4.5, "centre_eV": -3.63, "lower_mark_eV": -8.8, "upper_mark_eV": -0.5}}, "shares_within_0.3_eV_of_the_valence_band_top_percent": {"C 2p": 57, "O 2p": 37, "H 1s": 3, "the rest": 3}, "shares_within_0.3_eV_of_the_conduction_band_bottom_percent": {"C 2p": 89, "H 1s": 2, "O 2p": 1, "the rest": 8}, "shares_of_the_highest_filled_state_percent": {"C 2p": 70, "O 2p": 25, "H 1s": 3, "the rest": 2}, "shares_of_the_lowest_empty_state_percent": {"C 2p": 89, "H 1s": 2, "O 2p": 1, "the rest": 8}}, "ground_state": {"method": "r²SCAN+rVV10", "program": "our DFT code", "energy_above_hull_meV_per_atom": 206, "magnetic_order": "none"}, "notes_on_the_results": {"notes": ["The remaining notes are on the crystal's structure and ground state.", "Its volume ends 6% smaller than in the measured structure from which it began. The calculation leaves out thermal and zero-point expansion."]}, "run_times": {"this_property": ["Our DFT code, r²SCAN+rVV10 single point with density of states (72 atoms, 5×5×5 k-mesh, 11×11×11 k-mesh for the density of states): 8.9 min on 16 vCPUs (AMD EPYC)."]}}